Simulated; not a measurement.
{"formula": "Zr5Sb3O", "space_group": "P6_3/mcm", "property": "orbital make-up of the electronic states", "method": {"name": "r²SCAN, with Löwdin's projections of the states", "program": "our DFT code", "known_error": "In our tests on 61 crystals, our DFT code and VASP agreed within 0.05 eV on a centre and 1 point on a share nine times in ten, but another choice of orbitals often changes a share by 10 to 60% of itself, and typically moves a centre by 0.1 eV, or by 0.3 for an early metal's d and 0.7 for a metal's p."}, "notes": ["Our DFT code projects the states on free atoms' orbitals, made orthogonal by Löwdin's method, and our own script averages over energy, so counts and shares are approximate.", "A shell's centre is the mean energy of the middle 80% of its filled states, over all its element's atoms, and its marks are the means around their 10% and 90% points. Its count includes its share of the bonds, so a formally empty shell has one too.", "What a shell has below the lowest energy that is counted, as in the 2s bands of N, O and F, is left out, so its count can be short.", "Energies are from the Fermi level, and states are counted down to −12 eV, or −17 for Sb 5s. A shell may have gaps between its marks, so its centre is a mean and needn't be a level. Weight in a distant band can pull a mark far out, and the centre too.", "Densities of states are of both spins, and are converged to about 5%, except beside narrow peaks and in dips. Those at the Fermi level are averaged over about 0.1 eV, so beside a steep edge they take in its tail.", "The rest of the states lies in shells that aren't named, such as most elements' outer s, or in no orbital, as between the atoms. Most metals' empty p shells aren't projected on, so their neighbours' counts and shares take in part of that weight.", "These states are calculated without spin–orbit coupling, which would split Sb 5p."], "values": {"filled_shells": {"Zr 4d": {"electrons_per_atom": 3.2, "centre_eV": -2.55, "lower_mark_eV": -7.0, "upper_mark_eV": -0.4}, "Sb 5s": {"electrons_per_atom": 1.4, "centre_eV": -10.76, "lower_mark_eV": -11.7, "upper_mark_eV": -8.3}, "Sb 5p": {"electrons_per_atom": 3.5, "centre_eV": -4.15, "lower_mark_eV": -5.9, "upper_mark_eV": -2.5}, "O 2p": {"electrons_per_atom": 4.9, "centre_eV": -6.56, "lower_mark_eV": -7.3, "upper_mark_eV": -4.8}}, "states_at_the_fermi_level_per_eV_per_atom": 0.41, "mean_states_per_eV_per_atom_in_ranges_from_the_fermi_level": {"−1.5 to 0 eV": 0.54, "−0.3 to 0 eV": 0.53, "0 to 0.3 eV": 0.44, "0 to 1.5 eV": 0.72}, "shares_at_the_fermi_level_percent": {"Zr 4d": 83, "Sb 5p": 7, "O 2p": 1, "Sb 5s": 1, "the rest": 8}, "states_at_the_fermi_level_per_eV_per_atom_of_its_element": {"Zr 4d": 0.62, "Sb 5s": 0.013, "Sb 5p": 0.082, "O 2p": 0.045}}, "structure": {"cell": {"a": 8.378, "c": 5.81}, "sites": [["Zr", "4d", "1/3", "2/3", 0], ["Zr", "6g", 0.229, 0, 0.25], ["Sb", "6g", 0.6003, 0, 0.25], ["O", "2b", 0, 0, 0]], "relaxed_in": "r²SCAN", "starting_structure": "a calculated one from the Materials Project"}, "ground_state": {"method": "r²SCAN", "program": "our DFT code", "energy_above_hull_meV_per_atom": 83, "magnetic_order": "none"}, "notes_on_the_results": {"notes": ["Within 1.5 eV of the Fermi level the density of states, per eV and atom and averaged over about 0.1 eV, is highest (0.99) at the upper end of that range. Within 1.5 eV of the Fermi level it is lowest (0.35) at −0.85 eV."]}, "run_times": {"this_property": ["Our DFT code, r²SCAN single point with density of states (18 atoms, 150 k-points, 972-point k-mesh for the density of states): 38 s on 16 vCPUs (Intel Xeon)."]}}